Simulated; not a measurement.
{"formula": "Cs3Au2F", "space_group": "Cmcm", "property": "orbital make-up of the electronic states", "method": {"name": "r²SCAN, with Löwdin's projections of the states", "program": "our DFT code", "known_error": "In our tests on 61 crystals, our DFT code and VASP agreed within 0.05 eV on a centre and 1 point on a share nine times in ten, but another choice of orbitals often changes a share by 10 to 60% of itself, and typically moves a centre by 0.1 eV, or by 0.3 for an early metal's d and 0.7 for a metal's p."}, "notes": ["Our DFT code projects the states on free atoms' orbitals, made orthogonal by Löwdin's method, and our own script averages over energy, so counts and shares are approximate.", "A shell's centre is the mean energy of the middle 80% of its filled states, over all its element's atoms, and its marks are the means around their 10% and 90% points. Its count includes its share of the bonds, so a formally empty shell has one too.", "What a shell has below the lowest energy that is counted, as in the 2s bands of N, O and F, is left out, so its count can be short.", "Energies are from the valence-band top, and states are counted down to −12 eV, or −17 for Cs 5p. A shell may have gaps between its marks, so its centre is a mean and needn't be a level. Weight in a distant band can pull a mark far out, and the centre too.", "The shares of the highest filled and the lowest empty state are means over any states that are degenerate with them. Those within 0.3 eV can differ, since a flatter band nearby can outweigh that state.", "The empty d shell of Cs isn't projected on, so the other atoms' shares take in part of that weight.", "These states are calculated without spin–orbit coupling, which would split Au 5d and Cs 5p.", "The remaining notes are on the crystal's structure and ground state.", "In an intermetallic compound, boride, carbide or silicide of a transition metal, the gap in r²SCAN can be too wide as well as too narrow."], "caution": "Some of these results are doubtful; see the notes after them.", "values": {"filled_shells": {"Cs 5p": {"electrons_per_atom": 6.0, "centre_eV": -7.93, "lower_mark_eV": -8.2, "upper_mark_eV": -7.6}, "Au 5d": {"electrons_per_atom": 10.0, "centre_eV": -1.6, "lower_mark_eV": -1.7, "upper_mark_eV": -1.5}, "F 2p": {"electrons_per_atom": 5.8, "centre_eV": -2.73, "lower_mark_eV": -3.4, "upper_mark_eV": -2.6}}, "shares_within_0.3_eV_of_the_valence_band_top_percent": {"Au 5d": 9, "the rest": 91}, "shares_within_0.3_eV_of_the_conduction_band_bottom_percent": {"F 2p": 1, "the rest": 99}, "shares_of_the_highest_filled_state_percent": {"Au 5d": 6, "the rest": 93}, "shares_of_the_lowest_empty_state_percent": {"the rest": 99}}, "structure": {"cell": {"a": 4.61, "b": 25.215, "c": 8.223}, "sites": [["Cs", "4c", 0, 0.2189, 0.25], ["Cs", "8f", 0, 0.4169, 0.0056], ["Au", "4c", 0, 0.0023, 0.25], ["Au", "4c", 0, 0.8336, 0.25], ["F", "4c", 0, 0.6561, 0.25]], "relaxed_in": "r²SCAN", "starting_structure": "a calculated one from the Alexandria database"}, "ground_state": {"method": "r²SCAN", "program": "our DFT code", "energy_above_hull_meV_per_atom": 50, "magnetic_order": "none"}, "notes_on_the_results": {"notes": ["The highest energy at which Cs 5p holds most of the states is −7.47 eV, and the next band begins 4.55 eV above that.", "The rest of the states lies in shells that aren't named, such as most elements' outer s, or in no orbital, as between the atoms. At the valence-band top and conduction-band bottom it is so large that the named shells are a poor description. Most metals' empty p shells aren't projected on, so their neighbours' counts and shares take in part of that weight."]}, "run_times": {"this_property": ["Our DFT code, r²SCAN single point with density of states (12 atoms, 108 k-points, 1,008-point k-mesh for the density of states): 94 s on 16 vCPUs (Intel Xeon)."]}}